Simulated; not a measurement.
{"material": "amorphous Al₀.₆Hf₀.₄O₁.₄₆N₀.₁₆ on GaN", "family": "amorphous insulators on GaN and silicon carbide", "design": {"channel": "GaN", "host": "Al", "guest": "Hf", "share": 0.4, "nitrogen": 0.1}, "what": "one periodic stack of amorphous Al₀.₆Hf₀.₄O₁.₄₆N₀.₁₆ and GaN(0001), with two interfaces", "formula": "Al27Ga120Hf18H18N127O75", "method": "Quenched from the melt with the learned potential PET-MAD, and partly relaxed in r²SCAN with the channel's inner planes held. The barriers use this stack's line-up, HSE06 edges for the channel, and dielectric-dependent PBE0 edges for the vibrating glass. The channel is two mirrored halves, whose backs are capped with hydrogen and face each other across a gap.", "check_against_measurements": {"summary": "Barriers for holes were compared with 18 photoemission values from three groups, mostly of simple oxides on GaN. A change of insulator within one group's values was 0.63 eV off, against 1.03 eV for predicting no change, but among the metal oxides alone it was hardly better than predicting no change. Barriers for electrons failed the same check (1.6 eV off, no better than no change), and oxynitrides, the interface's own dipole and the other properties are unchecked.", "properties": {"barrier for holes": {"bar": "missed, with an error in a change of 0.63 eV, where 0.5 was allowed and predicting no change gives 1.03", "least_change_taken_as_resolved": "0.65 eV"}}, "failed": {"barrier for electrons": "an error in a change of 1.63 eV, against a bar of 0.50 and 1.60 for predicting no change"}}, "known_limit": "Against 12 measured cases on GaN and SiC, ten of this method's conduction edges were within about 0.8 eV, as often high as low. MgO's was about 3 eV too low, and that of an oxide of Al and Ti 1.5 eV too high. So a change in the barrier for electrons between insulators was no better than predicting none.", "caveats": ["By our own rule, a cell is partly crystallised if its cations' strongest Bragg peak is over half a perfect crystal's. Glassy ones have 0.15 to 0.4 of it, and some lie between.", "The hybrid's gaps of these glasses can miss those of real films by about 2 eV either way. Silica's is 9.9 eV against a measured 8.9 (Afanas'ev and Stesmans, 2000), and MgO's barriers on GaN are 2.3 eV for holes and 0.1 for electrons, against a measured 1.2 and 2.8 (Supardan and colleagues, 2019)."], "against_photoemission": "This very pair wasn't compared. In the check's Al₂O₃ on GaN, the insulator's conduction edge over the channel's valence edge is 0.13 eV above the median of 3 series of measurements (whose values span 0.8 eV), and the barrier for holes is within 0.1 eV of the median of 2 series of measurements (whose values span 0.8 eV). In the check's Al₀.₆₄Ti₀.₃₆O₁.₆₈ on GaN, the insulator's conduction edge over the channel's valence edge is 1.55 eV above one group's measured value, and the barrier for holes is 0.66 eV above one group's measured value. Nitrogen moves the valence edge, and this design may miss by another amount.", "quench_ps": 13.8, "partly_crystallised": false, "strongest_bragg_peak_of_the_cations": 0.21, "barriers_ev": {"electrons": 2.384, "holes": 0.571}, "r2scan_gap_at_one_k_point_ev": 1.704, "largest_force_left_ev_angstrom": 0.088, "structure_from_learned_potential": {"lattice_angstrom": [[9.567, 5.524, 0.0], [-9.567, 5.524, 0.0], [0.0, 0.0, 45.133]], "sites_fractional": [["Ga", 0.0043, 0.5056, 0.6197], ["Ga", 0.1714, 0.8367, 0.6188], ["Ga", 0.0008, 0.0046, 0.6178], ["Ga", 0.1651, 0.3373, 0.6209], ["Ga", 0.3361, 0.667, 0.6208], ["Ga", 0.3363, 0.1749, 0.6198], ["Ga", 0.5003, 0.5049, 0.6233], ["Ga", 0.673, 0.8365, 0.6223], ["Ga", 0.4993, 0.0014, 0.6239], ["Ga", 0.6644, 0.3366, 0.6223], ["Ga", 0.842, 0.673, 0.6214], ["Ga", 0.8364, 0.1673, 0.6245], ["N", 0.172, 0.6709, 0.6062], ["N", 0.3367, 0.0055, 0.6072], ["N", 0.1688, 0.1728, 0.6068], ["N", 0.334, 0.5017, 0.6066], ["N", 0.5037, 0.8363, 0.609], ["N", 0.5034, 0.3402, 0.6069], ["N", 0.6717, 0.6692, 0.6084], ["N", 0.8323, 0.0039, 0.6065], ["N", 0.6683, 0.1691, 0.6103], ["N", 0.8332, 0.5008, 0.6078], ["N", 0.0056, 0.8375, 0.6059], ["N", 0.9965, 0.3344, 0.6076], ["Ga", 0.1676, 0.6669, 0.5633], ["Ga", 0.3345, 0.001, 0.5639], ["Ga", 0.1675, 0.168, 0.5635], ["Ga", 0.3337, 0.5001, 0.5639], ["Ga", 0.5008, 0.8341, 0.5648], ["Ga", 0.5011, 0.335, 0.564], ["Ga", 0.667, 0.6667, 0.5647], ["Ga", 0.8322, 0.0006, 0.5638], ["Ga", 0.6673, 0.167, 0.5655], ["Ga", 0.8327, 0.4998, 0.5642], ["Ga", 0.0003, 0.8332, 0.5631], ["Ga", 0.9989, 0.3325, 0.5642], ["N", 0.0, 0.5, 0.5499], ["N", 0.1667, 0.8333, 0.5499], ["N", 0.0, 0.0, 0.5499], ["N", 0.1667, 0.3333, 0.5499], ["N", 0.3333, 0.6667, 0.5499], ["N", 0.3333, 0.1667, 0.5499], ["N", 0.5, 0.5, 0.5499], ["N", 0.6667, 0.8333, 0.5499], ["N", 0.5, 0.0, 0.5499], ["N", 0.6667, 0.3333, 0.5499], ["N", 0.8333, 0.6667, 0.5499], ["N", 0.8333, 0.1667, 0.5499], ["Ga", 0.0, 0.5, 0.5066], ["Ga", 0.1667, 0.8333, 0.5066], ["Ga", 0.0, 0.0, 0.5066], ["Ga", 0.1667, 0.3333, 0.5066], ["Ga", 0.3333, 0.6667, 0.5066], ["Ga", 0.3333, 0.1667, 0.5066], ["Ga", 0.5, 0.5, 0.5066], ["Ga", 0.6667, 0.8333, 0.5066], ["Ga", 0.5, 0.0, 0.5066], ["Ga", 0.6667, 0.3333, 0.5066], ["Ga", 0.8333, 0.6667, 0.5066], ["Ga", 0.8333, 0.1667, 0.5066], ["N", 0.1667, 0.6667, 0.4924], ["N", 0.3333, 1.0, 0.4924], ["N", 0.1667, 0.1667, 0.4924], ["N", 0.3333, 0.5, 0.4924], ["N", 0.5, 0.8333, 0.4924], ["N", 0.5, 0.3333, 0.4924], ["N", 0.6667, 0.6667, 0.4924], ["N", 0.8333, 1.0, 0.4924], ["N", 0.6667, 0.1667, 0.4924], ["N", 0.8333, 0.5, 0.4924], ["N", 0.0, 0.8333, 0.4924], ["N", 1.0, 0.3333, 0.4924], ["Ga", 0.1667, 0.6667, 0.449], ["Ga", 0.3333, 1.0, 0.449], ["Ga", 0.1667, 0.1667, 0.449], ["Ga", 0.3333, 0.5, 0.449], ["Ga", 0.5, 0.8333, 0.449], ["Ga", 0.5, 0.3333, 0.449], ["Ga", 0.6667, 0.6667, 0.449], ["Ga", 0.8333, 1.0, 0.449], ["Ga", 0.6667, 0.1667, 0.449], ["Ga", 0.8333, 0.5, 0.449], ["Ga", 0.0, 0.8333, 0.449], ["Ga", 1.0, 0.3333, 0.449], ["N", 0.0, 0.5, 0.4349], ["N", 0.1667, 0.8333, 0.4349], ["N", 0.0, 0.0, 0.4349], ["N", 0.1667, 0.3333, 0.4349], ["N", 0.3333, 0.6667, 0.4349], ["N", 0.3333, 0.1667, 0.4349], ["N", 0.5, 0.5, 0.4349], ["N", 0.6667, 0.8333, 0.4349], ["N", 0.5, 0.0, 0.4349], ["N", 0.6667, 0.3333, 0.4349], ["N", 0.8333, 0.6667, 0.4349], ["N", 0.8333, 0.1667, 0.4349], ["Ga", 0.0, 0.5, 0.3915], ["Ga", 0.1667, 0.8333, 0.3915], ["Ga", 0.0, 0.0, 0.3915], ["Ga", 0.1667, 0.3333, 0.3915], ["Ga", 0.3333, 0.6667, 0.3915], ["Ga", 0.3333, 0.1667, 0.3915], ["Ga", 0.5, 0.5, 0.3915], ["Ga", 0.6667, 0.8333, 0.3915], ["Ga", 0.5, 0.0, 0.3915], ["Ga", 0.6667, 0.3333, 0.3915], ["Ga", 0.8333, 0.6667, 0.3915], ["Ga", 0.8333, 0.1667, 0.3915], ["N", 0.1667, 0.6667, 0.3773], ["N", 0.3333, 1.0, 0.3773], ["N", 0.1667, 0.1667, 0.3773], ["N", 0.3333, 0.5, 0.3773], ["N", 0.5, 0.8333, 0.3773], ["N", 0.5, 0.3333, 0.3773], ["N", 0.6667, 0.6667, 0.3773], ["N", 0.8333, 1.0, 0.3773], ["N", 0.6667, 0.1667, 0.3773], ["N", 0.8333, 0.5, 0.3773], ["N", 0.0, 0.8333, 0.3773], ["N", 1.0, 0.3333, 0.3773], ["H", 0.3333, 1.0, 0.3547], ["H", 0.1667, 0.1667, 0.3547], ["H", 0.3333, 0.5, 0.3547], ["H", 0.5, 0.8333, 0.3547], ["H", 0.6667, 0.6667, 0.3547], ["H", 0.6667, 0.1667, 0.3547], ["H", 0.8333, 0.5, 0.3547], ["H", 0.0, 0.8333, 0.3547], ["H", 1.0, 0.3333, 0.3547], ["Ga", 0.9944, 0.4916, 0.0016], ["Ga", 0.1717, 0.828, 0.9966], ["Ga", 0.9929, 0.989, 0.9975], ["Ga", 0.1657, 0.3275, 0.999], ["Ga", 0.3293, 0.6641, 0.0072], ["Ga", 0.3242, 0.1574, 0.999], ["Ga", 0.5064, 0.4994, 0.0002], ["Ga", 0.6629, 0.8292, 0.0033], ["Ga", 0.5013, 0.0006, 0.0025], ["Ga", 0.6641, 0.3249, 0.0002], ["Ga", 0.8354, 0.6635, 0.0009], ["Ga", 0.8343, 0.1627, 0.9992], ["N", 0.1617, 0.6607, 0.0152], ["N", 0.3306, 0.9967, 0.0144], ["N", 0.1594, 0.1585, 0.0132], ["N", 0.3356, 0.4976, 0.0127], ["N", 0.4957, 0.8307, 0.0158], ["N", 0.4936, 0.326, 0.013], ["N", 0.6687, 0.6649, 0.0155], ["N", 0.8322, 0.9953, 0.0146], ["N", 0.6702, 0.1647, 0.0154], ["N", 0.8293, 0.4942, 0.015], ["N", 0.0049, 0.8298, 0.0128], ["N", 0.0017, 0.3286, 0.0145], ["Ga", 0.1644, 0.6668, 0.0585], ["Ga", 0.332, 0.9994, 0.0573], ["Ga", 0.1653, 0.1647, 0.0568], ["Ga", 0.3335, 0.4978, 0.0579], ["Ga", 0.5007, 0.8346, 0.0592], ["Ga", 0.499, 0.3315, 0.057], ["Ga", 0.6676, 0.6663, 0.0583], ["Ga", 0.8347, 0.0007, 0.0575], ["Ga", 0.6682, 0.1673, 0.058], ["Ga", 0.8325, 0.4992, 0.0578], ["Ga", 0.0014, 0.8337, 0.0565], ["Ga", 0.0, 0.3323, 0.0575], ["N", 0.0, 0.5, 0.0717], ["N", 0.1667, 0.8333, 0.0717], ["N", 0.0, 0.0, 0.0717], ["N", 0.1667, 0.3333, 0.0717], ["N", 0.3333, 0.6667, 0.0717], ["N", 0.3333, 0.1667, 0.0717], ["N", 0.5, 0.5, 0.0717], ["N", 0.6667, 0.8333, 0.0717], ["N", 0.5, 0.0, 0.0717], ["N", 0.6667, 0.3333, 0.0717], ["N", 0.8333, 0.6667, 0.0717], ["N", 0.8333, 0.1667, 0.0717], ["Ga", 0.0, 0.5, 0.1151], ["Ga", 0.1667, 0.8333, 0.1151], ["Ga", 0.0, 0.0, 0.1151], ["Ga", 0.1667, 0.3333, 0.1151], ["Ga", 0.3333, 0.6667, 0.1151], ["Ga", 0.3333, 0.1667, 0.1151], ["Ga", 0.5, 0.5, 0.1151], ["Ga", 0.6667, 0.8333, 0.1151], ["Ga", 0.5, 0.0, 0.1151], ["Ga", 0.6667, 0.3333, 0.1151], ["Ga", 0.8333, 0.6667, 0.1151], ["Ga", 0.8333, 0.1667, 0.1151], ["N", 0.1667, 0.6667, 0.1293], ["N", 0.3333, 1.0, 0.1293], ["N", 0.1667, 0.1667, 0.1293], ["N", 0.3333, 0.5, 0.1293], ["N", 0.5, 0.8333, 0.1293], ["N", 0.5, 0.3333, 0.1293], ["N", 0.6667, 0.6667, 0.1293], ["N", 0.8333, 1.0, 0.1293], ["N", 0.6667, 0.1667, 0.1293], ["N", 0.8333, 0.5, 0.1293], ["N", 0.0, 0.8333, 0.1293], ["N", 1.0, 0.3333, 0.1293], ["Ga", 0.1667, 0.6667, 0.1726], ["Ga", 0.3333, 1.0, 0.1726], ["Ga", 0.1667, 0.1667, 0.1726], ["Ga", 0.3333, 0.5, 0.1726], ["Ga", 0.5, 0.8333, 0.1726], ["Ga", 0.5, 0.3333, 0.1726], ["Ga", 0.6667, 0.6667, 0.1726], ["Ga", 0.8333, 1.0, 0.1726], ["Ga", 0.6667, 0.1667, 0.1726], ["Ga", 0.8333, 0.5, 0.1726], ["Ga", 0.0, 0.8333, 0.1726], ["Ga", 1.0, 0.3333, 0.1726], ["N", 0.0, 0.5, 0.1868], ["N", 0.1667, 0.8333, 0.1868], ["N", 0.0, 0.0, 0.1868], ["N", 0.1667, 0.3333, 0.1868], ["N", 0.3333, 0.6667, 0.1868], ["N", 0.3333, 0.1667, 0.1868], ["N", 0.5, 0.5, 0.1868], ["N", 0.6667, 0.8333, 0.1868], ["N", 0.5, 0.0, 0.1868], ["N", 0.6667, 0.3333, 0.1868], ["N", 0.8333, 0.6667, 0.1868], ["N", 0.8333, 0.1667, 0.1868], ["Ga", 0.0, 0.5, 0.2302], ["Ga", 0.1667, 0.8333, 0.2302], ["Ga", 0.0, 0.0, 0.2302], ["Ga", 0.1667, 0.3333, 0.2302], ["Ga", 0.3333, 0.6667, 0.2302], ["Ga", 0.3333, 0.1667, 0.2302], ["Ga", 0.5, 0.5, 0.2302], ["Ga", 0.6667, 0.8333, 0.2302], ["Ga", 0.5, 0.0, 0.2302], ["Ga", 0.6667, 0.3333, 0.2302], ["Ga", 0.8333, 0.6667, 0.2302], ["Ga", 0.8333, 0.1667, 0.2302], ["N", 0.1667, 0.6667, 0.2444], ["N", 0.3333, 1.0, 0.2444], ["N", 0.1667, 0.1667, 0.2444], ["N", 0.3333, 0.5, 0.2444], ["N", 0.5, 0.8333, 0.2444], ["N", 0.5, 0.3333, 0.2444], ["N", 0.6667, 0.6667, 0.2444], ["N", 0.8333, 1.0, 0.2444], ["N", 0.6667, 0.1667, 0.2444], ["N", 0.8333, 0.5, 0.2444], ["N", 0.0, 0.8333, 0.2444], ["N", 1.0, 0.3333, 0.2444], ["H", 0.3333, 1.0, 0.267], ["H", 0.1667, 0.1667, 0.267], ["H", 0.3333, 0.5, 0.267], ["H", 0.5, 0.8333, 0.267], ["H", 0.6667, 0.6667, 0.267], ["H", 0.6667, 0.1667, 0.267], ["H", 0.8333, 0.5, 0.267], ["H", 0.0, 0.8333, 0.267], ["H", 1.0, 0.3333, 0.267], ["Al", 0.3486, 0.9977, 0.9449], ["Al", 0.0047, 0.5035, 0.7379], ["O", 0.3474, 0.7767, 0.8152], ["O", 0.1482, 0.637, 0.7139], ["O", 0.8336, 0.6465, 0.9599], ["O", 0.4705, 0.9968, 0.6644], ["O", 0.1618, 0.5336, 0.9206], ["O", 0.148, 0.0131, 0.7987], ["O", 0.4548, 0.5927, 0.9151], ["O", 0.7465, 0.1518, 0.7995], ["Al", 0.4274, 0.181, 0.8861], ["Al", 0.9226, 0.793, 0.931], ["O", 0.3208, 0.2457, 0.8227], ["Hf", 0.2935, 0.5921, 0.8863], ["O", 0.668, 0.3561, 0.7762], ["O", 0.436, 0.5984, 0.7119], ["Hf", 0.7706, 0.4179, 0.8768], ["O", 0.6661, 0.3308, 0.9593], ["O", 0.6944, 0.9267, 0.715], ["O", 0.9852, 0.6759, 0.9166], ["O", 0.1654, 0.9872, 0.6989], ["Al", 0.1971, 0.0471, 0.8366], ["N", 0.8272, 0.3222, 0.9089], ["N", 0.7798, 0.8592, 0.8557], ["O", 0.8447, 0.1265, 0.8591], ["O", 0.3613, 0.1881, 0.6606], ["O", 0.3236, 0.0505, 0.8614], ["Hf", 0.0711, 0.0314, 0.7336], ["O", 0.4606, 0.0857, 0.9129], ["O", 0.6362, 0.8275, 0.963], ["O", 0.5628, 0.3014, 0.8624], ["Al", 0.7517, 0.2563, 0.7694], ["O", 0.0203, 0.5465, 0.66], ["O", 0.0074, 0.837, 0.751], ["O", 0.1564, 0.2462, 0.7647], ["O", 0.9908, 0.1272, 0.7073], ["O", 0.8852, 0.5639, 0.7292], ["Al", 0.0498, 0.7596, 0.8797], ["O", 0.697, 0.8439, 0.6633], ["N", 0.7051, 0.9982, 0.9092], ["Hf", 0.5101, 0.9907, 0.7906], ["Hf", 0.5599, 0.0084, 0.7081], ["O", 0.1291, 0.8447, 0.8396], ["O", 0.4475, 0.1348, 0.7953], ["O", 0.3661, 0.458, 0.8689], ["O", 0.9271, 0.3796, 0.704], ["Hf", 0.949, 0.0295, 0.8786], ["O", 0.8901, 0.0312, 0.7633], ["O", 0.348, 0.5152, 0.8084], ["Al", 0.8622, 0.2365, 0.8299], ["O", 0.7155, 0.5813, 0.7022], ["O", 0.0951, 0.6383, 0.7671], ["O", 0.8986, 0.6911, 0.6613], ["Al", 0.2667, 0.7344, 0.7444], ["N", 0.2122, 0.8177, 0.9562], ["O", 0.3543, 0.2699, 0.9078], ["Hf", 0.6711, 0.145, 0.9308], ["O", 0.8215, 0.3635, 0.8405], ["Hf", 0.0947, 0.8032, 0.7876], ["Al", 0.2081, 0.2069, 0.9342], ["Al", 0.7179, 0.8895, 0.7545], ["O", 0.31, 0.6461, 0.6623], ["O", 0.7019, 0.7259, 0.745], ["Al", 0.3289, 0.0312, 0.6799], ["O", 0.5596, 0.5297, 0.9602], ["O", 0.0229, 0.2715, 0.8123], ["O", 0.2805, 0.1158, 0.9572], ["Al", 0.4904, 0.3498, 0.6797], ["Hf", 0.7928, 0.7002, 0.8359], ["O", 0.6189, 0.5311, 0.8278], ["Hf", 0.3392, 0.4438, 0.7434], ["Hf", 0.5407, 0.3398, 0.8127], ["O", 0.9471, 0.9481, 0.9568], ["O", 0.6589, 0.3657, 0.6649], ["O", 0.6397, 0.4773, 0.9074], ["O", 0.1841, 0.8397, 0.6622], ["O", 0.1475, 0.4683, 0.8585], ["Al", 0.3141, 0.4965, 0.68], ["Al", 0.0198, 0.8634, 0.6763], ["O", 0.0221, 0.8996, 0.8965], ["O", 0.2031, 0.7395, 0.8832], ["Hf", 0.8427, 0.5019, 0.6856], ["Al", 0.8545, 0.9936, 0.6829], ["Al", 0.844, 0.7043, 0.7328], ["O", 0.0533, 0.1808, 0.9128], ["O", 0.8568, 0.1507, 0.6654], ["Al", 0.9836, 0.2125, 0.7748], ["O", 0.4643, 0.1339, 0.7062], ["O", 0.5438, 0.0044, 0.8388], ["Al", 0.6884, 0.4876, 0.9452], ["O", 0.314, 0.8811, 0.7696], ["N", 0.8358, 0.1522, 0.9577], ["Hf", 0.6268, 0.694, 0.6965], ["O", 0.8815, 0.6282, 0.8646], ["O", 0.8996, 0.7195, 0.8011], ["N", 0.4782, 0.5011, 0.6646], ["O", 0.1937, 0.3962, 0.7128], ["Al", 0.4034, 0.68, 0.7935], ["O", 0.3229, 0.6142, 0.759], ["O", 0.4284, 0.3505, 0.7744], ["O", 0.5717, 0.8377, 0.7809], ["Hf", 0.9952, 0.3266, 0.932], ["Al", 0.7896, 0.9604, 0.9416], ["Hf", 0.6526, 0.9379, 0.866], ["Al", 0.1802, 0.6787, 0.6764], ["Al", 0.468, 0.4521, 0.898], ["O", 0.4467, 0.7836, 0.873], ["Al", 0.2644, 0.1832, 0.7842], ["O", 0.8964, 0.8547, 0.7051], ["O", 0.2717, 0.1087, 0.749], ["O", 0.1062, 0.125, 0.8526], ["Hf", 0.3362, 0.869, 0.8518], ["Hf", 0.4826, 0.2199, 0.7467], ["O", 0.9331, 0.3366, 0.7602], ["Al", 0.0185, 0.288, 0.6903], ["O", 0.1742, 0.3157, 0.9583], ["O", 0.9838, 0.9822, 0.6576], ["N", 0.6054, 0.1092, 0.7495], ["O", 0.3946, 0.8451, 0.7172], ["Al", 0.5966, 0.685, 0.9387], ["O", 0.7613, 0.785, 0.9216], ["O", 0.4523, 0.357, 0.7184], ["O", 0.0066, 0.489, 0.9613], ["Al", 0.1024, 0.6454, 0.9377], ["O", 0.1548, 0.3574, 0.6611], ["O", 0.507, 0.0325, 0.9629], ["Hf", 0.2199, 0.3676, 0.8348]]}, "structure_after_r2scan": {"lattice_angstrom": [[9.567, 5.524, 0.0], [-9.567, 5.524, 0.0], [0.0, 0.0, 45.133]], "sites_fractional": [["Ga", 0.0043, 0.5062, 0.62], ["Ga", 0.1715, 0.8372, 0.6192], ["Ga", 0.0005, 0.0046, 0.618], ["Ga", 0.1652, 0.3378, 0.6212], ["Ga", 0.3358, 0.6669, 0.621], ["Ga", 0.336, 0.1749, 0.6198], ["Ga", 0.4998, 0.5047, 0.6235], ["Ga", 0.6727, 0.8367, 0.6224], ["Ga", 0.4993, 0.0024, 0.6239], ["Ga", 0.6645, 0.3372, 0.6225], ["Ga", 0.8423, 0.6735, 0.6216], ["Ga", 0.8366, 0.1676, 0.6244], ["N", 0.1722, 0.6716, 0.6062], ["N", 0.3366, 0.0058, 0.6071], ["N", 0.1685, 0.1731, 0.6068], ["N", 0.3337, 0.502, 0.6066], ["N", 0.5034, 0.8366, 0.609], ["N", 0.5034, 0.3401, 0.6068], ["N", 0.6719, 0.6696, 0.6085], ["N", 0.8322, 0.0039, 0.6065], ["N", 0.6686, 0.1699, 0.6101], ["N", 0.8334, 0.5017, 0.6078], ["N", 0.0057, 0.8377, 0.6059], ["N", 0.9969, 0.3352, 0.6076], ["Ga", 0.1678, 0.6671, 0.5635], ["Ga", 0.3344, 0.0009, 0.564], ["Ga", 0.1674, 0.1682, 0.5638], ["Ga", 0.3336, 0.5001, 0.5641], ["Ga", 0.5007, 0.8341, 0.565], ["Ga", 0.5011, 0.3351, 0.5641], ["Ga", 0.667, 0.6667, 0.565], ["Ga", 0.8321, 0.0006, 0.5639], ["Ga", 0.6674, 0.1672, 0.5656], ["Ga", 0.8327, 0.4999, 0.5644], ["Ga", 0.0004, 0.8332, 0.5633], ["Ga", 0.999, 0.3327, 0.5644], ["N", 0.0, 0.5, 0.5499], ["N", 0.1667, 0.8333, 0.5499], ["N", 0.0, 0.0, 0.5499], ["N", 0.1667, 0.3333, 0.5499], ["N", 0.3333, 0.6667, 0.5499], ["N", 0.3333, 0.1667, 0.5499], ["N", 0.5, 0.5, 0.5499], ["N", 0.6667, 0.8333, 0.5499], ["N", 0.5, 0.0, 0.5499], ["N", 0.6667, 0.3333, 0.5499], ["N", 0.8333, 0.6667, 0.5499], ["N", 0.8333, 0.1667, 0.5499], ["Ga", 0.0, 0.5, 0.5066], ["Ga", 0.1667, 0.8333, 0.5066], ["Ga", 0.0, 0.0, 0.5066], ["Ga", 0.1667, 0.3333, 0.5066], ["Ga", 0.3333, 0.6667, 0.5066], ["Ga", 0.3333, 0.1667, 0.5066], ["Ga", 0.5, 0.5, 0.5066], ["Ga", 0.6667, 0.8333, 0.5066], ["Ga", 0.5, 0.0, 0.5066], ["Ga", 0.6667, 0.3333, 0.5066], ["Ga", 0.8333, 0.6667, 0.5066], ["Ga", 0.8333, 0.1667, 0.5066], ["N", 0.1667, 0.6667, 0.4924], ["N", 0.3333, 1.0, 0.4924], ["N", 0.1667, 0.1667, 0.4924], ["N", 0.3333, 0.5, 0.4924], ["N", 0.5, 0.8333, 0.4924], ["N", 0.5, 0.3333, 0.4924], ["N", 0.6667, 0.6667, 0.4924], ["N", 0.8333, 1.0, 0.4924], ["N", 0.6667, 0.1667, 0.4924], ["N", 0.8333, 0.5, 0.4924], ["N", 0.0, 0.8333, 0.4924], ["N", 1.0, 0.3333, 0.4924], ["Ga", 0.1667, 0.6667, 0.449], ["Ga", 0.3333, 1.0, 0.449], ["Ga", 0.1667, 0.1667, 0.449], ["Ga", 0.3333, 0.5, 0.449], ["Ga", 0.5, 0.8333, 0.449], ["Ga", 0.5, 0.3333, 0.449], ["Ga", 0.6667, 0.6667, 0.449], ["Ga", 0.8333, 1.0, 0.449], ["Ga", 0.6667, 0.1667, 0.449], ["Ga", 0.8333, 0.5, 0.449], ["Ga", 0.0, 0.8333, 0.449], ["Ga", 1.0, 0.3333, 0.449], ["N", 0.0, 0.5, 0.4349], ["N", 0.1667, 0.8333, 0.4349], ["N", 0.0, 0.0, 0.4349], ["N", 0.1667, 0.3333, 0.4349], ["N", 0.3333, 0.6667, 0.4349], ["N", 0.3333, 0.1667, 0.4349], ["N", 0.5, 0.5, 0.4349], ["N", 0.6667, 0.8333, 0.4349], ["N", 0.5, 0.0, 0.4349], ["N", 0.6667, 0.3333, 0.4349], ["N", 0.8333, 0.6667, 0.4349], ["N", 0.8333, 0.1667, 0.4349], ["Ga", 0.0, 0.5, 0.3915], ["Ga", 0.1667, 0.8333, 0.3915], ["Ga", 0.0, 0.0, 0.3915], ["Ga", 0.1667, 0.3333, 0.3915], ["Ga", 0.3333, 0.6667, 0.3915], ["Ga", 0.3333, 0.1667, 0.3915], ["Ga", 0.5, 0.5, 0.3915], ["Ga", 0.6667, 0.8333, 0.3915], ["Ga", 0.5, 0.0, 0.3915], ["Ga", 0.6667, 0.3333, 0.3915], ["Ga", 0.8333, 0.6667, 0.3915], ["Ga", 0.8333, 0.1667, 0.3915], ["N", 0.1667, 0.6667, 0.3773], ["N", 0.3333, 1.0, 0.3773], ["N", 0.1667, 0.1667, 0.3773], ["N", 0.3333, 0.5, 0.3773], ["N", 0.5, 0.8333, 0.3773], ["N", 0.5, 0.3333, 0.3773], ["N", 0.6667, 0.6667, 0.3773], ["N", 0.8333, 1.0, 0.3773], ["N", 0.6667, 0.1667, 0.3773], ["N", 0.8333, 0.5, 0.3773], ["N", 0.0, 0.8333, 0.3773], ["N", 1.0, 0.3333, 0.3773], ["H", 0.3333, 1.0, 0.3547], ["H", 0.1667, 0.1667, 0.3547], ["H", 0.3333, 0.5, 0.3547], ["H", 0.5, 0.8333, 0.3547], ["H", 0.6667, 0.6667, 0.3547], ["H", 0.6667, 0.1667, 0.3547], ["H", 0.8333, 0.5, 0.3547], ["H", 0.0, 0.8333, 0.3547], ["H", 1.0, 0.3333, 0.3547], ["Ga", 0.9942, 0.4923, 0.0012], ["Ga", 0.171, 0.8281, 0.9963], ["Ga", 0.992, 0.9892, 0.9973], ["Ga", 0.1651, 0.3278, 0.9988], ["Ga", 0.3292, 0.6652, 0.0065], ["Ga", 0.3234, 0.1577, 0.9987], ["Ga", 0.5058, 0.5, 0.0], ["Ga", 0.6624, 0.8296, 0.003], ["Ga", 0.5009, 0.0013, 0.002], ["Ga", 0.6636, 0.3256, 0.9999], ["Ga", 0.8349, 0.6639, 0.0007], ["Ga", 0.8332, 0.163, 0.9987], ["N", 0.1615, 0.6611, 0.0151], ["N", 0.3303, 0.9972, 0.0142], ["N", 0.1591, 0.1586, 0.0131], ["N", 0.3352, 0.4984, 0.0127], ["N", 0.4956, 0.8316, 0.0157], ["N", 0.493, 0.3266, 0.0129], ["N", 0.6684, 0.6655, 0.0155], ["N", 0.8318, 0.9958, 0.0144], ["N", 0.6694, 0.1653, 0.0152], ["N", 0.829, 0.4947, 0.0149], ["N", 0.0041, 0.8303, 0.0128], ["N", 0.0011, 0.329, 0.0143], ["Ga", 0.1643, 0.6668, 0.0582], ["Ga", 0.332, 0.9996, 0.0571], ["Ga", 0.1652, 0.1647, 0.0566], ["Ga", 0.3334, 0.4981, 0.0576], ["Ga", 0.5005, 0.8346, 0.0589], ["Ga", 0.4988, 0.3314, 0.0568], ["Ga", 0.6676, 0.6665, 0.0581], ["Ga", 0.8347, 0.0008, 0.0573], ["Ga", 0.6681, 0.1674, 0.0577], ["Ga", 0.8325, 0.4993, 0.0576], ["Ga", 0.0012, 0.8337, 0.0564], ["Ga", 0.9999, 0.3323, 0.0572], ["N", 0.0, 0.5, 0.0717], ["N", 0.1667, 0.8333, 0.0717], ["N", 0.0, 0.0, 0.0717], ["N", 0.1667, 0.3333, 0.0717], ["N", 0.3333, 0.6667, 0.0717], ["N", 0.3333, 0.1667, 0.0717], ["N", 0.5, 0.5, 0.0717], ["N", 0.6667, 0.8333, 0.0717], ["N", 0.5, 0.0, 0.0717], ["N", 0.6667, 0.3333, 0.0717], ["N", 0.8333, 0.6667, 0.0717], ["N", 0.8333, 0.1667, 0.0717], ["Ga", 0.0, 0.5, 0.1151], ["Ga", 0.1667, 0.8333, 0.1151], ["Ga", 0.0, 0.0, 0.1151], ["Ga", 0.1667, 0.3333, 0.1151], ["Ga", 0.3333, 0.6667, 0.1151], ["Ga", 0.3333, 0.1667, 0.1151], ["Ga", 0.5, 0.5, 0.1151], ["Ga", 0.6667, 0.8333, 0.1151], ["Ga", 0.5, 0.0, 0.1151], ["Ga", 0.6667, 0.3333, 0.1151], ["Ga", 0.8333, 0.6667, 0.1151], ["Ga", 0.8333, 0.1667, 0.1151], ["N", 0.1667, 0.6667, 0.1293], ["N", 0.3333, 1.0, 0.1293], ["N", 0.1667, 0.1667, 0.1293], ["N", 0.3333, 0.5, 0.1293], ["N", 0.5, 0.8333, 0.1293], ["N", 0.5, 0.3333, 0.1293], ["N", 0.6667, 0.6667, 0.1293], ["N", 0.8333, 1.0, 0.1293], ["N", 0.6667, 0.1667, 0.1293], ["N", 0.8333, 0.5, 0.1293], ["N", 0.0, 0.8333, 0.1293], ["N", 1.0, 0.3333, 0.1293], ["Ga", 0.1667, 0.6667, 0.1726], ["Ga", 0.3333, 1.0, 0.1726], ["Ga", 0.1667, 0.1667, 0.1726], ["Ga", 0.3333, 0.5, 0.1726], ["Ga", 0.5, 0.8333, 0.1726], ["Ga", 0.5, 0.3333, 0.1726], ["Ga", 0.6667, 0.6667, 0.1726], ["Ga", 0.8333, 1.0, 0.1726], ["Ga", 0.6667, 0.1667, 0.1726], ["Ga", 0.8333, 0.5, 0.1726], ["Ga", 0.0, 0.8333, 0.1726], ["Ga", 1.0, 0.3333, 0.1726], ["N", 0.0, 0.5, 0.1868], ["N", 0.1667, 0.8333, 0.1868], ["N", 0.0, 0.0, 0.1868], ["N", 0.1667, 0.3333, 0.1868], ["N", 0.3333, 0.6667, 0.1868], ["N", 0.3333, 0.1667, 0.1868], ["N", 0.5, 0.5, 0.1868], ["N", 0.6667, 0.8333, 0.1868], ["N", 0.5, 0.0, 0.1868], ["N", 0.6667, 0.3333, 0.1868], ["N", 0.8333, 0.6667, 0.1868], ["N", 0.8333, 0.1667, 0.1868], ["Ga", 0.0, 0.5, 0.2302], ["Ga", 0.1667, 0.8333, 0.2302], ["Ga", 0.0, 0.0, 0.2302], ["Ga", 0.1667, 0.3333, 0.2302], ["Ga", 0.3333, 0.6667, 0.2302], ["Ga", 0.3333, 0.1667, 0.2302], ["Ga", 0.5, 0.5, 0.2302], ["Ga", 0.6667, 0.8333, 0.2302], ["Ga", 0.5, 0.0, 0.2302], ["Ga", 0.6667, 0.3333, 0.2302], ["Ga", 0.8333, 0.6667, 0.2302], ["Ga", 0.8333, 0.1667, 0.2302], ["N", 0.1667, 0.6667, 0.2444], ["N", 0.3333, 1.0, 0.2444], ["N", 0.1667, 0.1667, 0.2444], ["N", 0.3333, 0.5, 0.2444], ["N", 0.5, 0.8333, 0.2444], ["N", 0.5, 0.3333, 0.2444], ["N", 0.6667, 0.6667, 0.2444], ["N", 0.8333, 1.0, 0.2444], ["N", 0.6667, 0.1667, 0.2444], ["N", 0.8333, 0.5, 0.2444], ["N", 0.0, 0.8333, 0.2444], ["N", 1.0, 0.3333, 0.2444], ["H", 0.3333, 1.0, 0.267], ["H", 0.1667, 0.1667, 0.267], ["H", 0.3333, 0.5, 0.267], ["H", 0.5, 0.8333, 0.267], ["H", 0.6667, 0.6667, 0.267], ["H", 0.6667, 0.1667, 0.267], ["H", 0.8333, 0.5, 0.267], ["H", 0.0, 0.8333, 0.267], ["H", 1.0, 0.3333, 0.267], ["Al", 0.3467, 0.9971, 0.9446], ["Al", 0.0027, 0.5034, 0.7381], ["O", 0.3402, 0.778, 0.8151], ["O", 0.1453, 0.6362, 0.7138], ["O", 0.8319, 0.6467, 0.9599], ["O", 0.471, 0.0011, 0.664], ["O", 0.1576, 0.5322, 0.92], ["O", 0.146, 0.0135, 0.7986], ["O", 0.4523, 0.5936, 0.9151], ["O", 0.7424, 0.1525, 0.7993], ["Al", 0.4244, 0.1821, 0.8859], ["Al", 0.9201, 0.7922, 0.9309], ["O", 0.3168, 0.2482, 0.8227], ["Hf", 0.2924, 0.594, 0.8862], ["O", 0.6642, 0.3566, 0.7764], ["O", 0.4349, 0.5992, 0.712], ["Hf", 0.7682, 0.4201, 0.8768], ["O", 0.6639, 0.3314, 0.9592], ["O", 0.6896, 0.9266, 0.7152], ["O", 0.9798, 0.673, 0.9163], ["O", 0.164, 0.9862, 0.6994], ["Al", 0.1926, 0.0478, 0.8365], ["N", 0.8236, 0.3213, 0.9087], ["N", 0.7759, 0.8593, 0.8553], ["O", 0.8412, 0.1259, 0.8584], ["O", 0.3576, 0.1873, 0.6604], ["O", 0.3203, 0.0531, 0.8611], ["Hf", 0.069, 0.0323, 0.7343], ["O", 0.4575, 0.0847, 0.9123], ["O", 0.6343, 0.8275, 0.9628], ["O", 0.5598, 0.3033, 0.8626], ["Al", 0.7479, 0.2573, 0.7694], ["O", 0.0204, 0.5484, 0.6599], ["O", 0.0064, 0.8373, 0.7511], ["O", 0.1521, 0.2455, 0.7645], ["O", 0.9898, 0.1273, 0.7072], ["O", 0.884, 0.5648, 0.7293], ["Al", 0.0466, 0.76, 0.8797], ["O", 0.6971, 0.8432, 0.6633], ["N", 0.7073, 0.9986, 0.9086], ["Hf", 0.5058, 0.9934, 0.7907], ["Hf", 0.5575, 0.0107, 0.708], ["O", 0.1257, 0.845, 0.8397], ["O", 0.4416, 0.1366, 0.7949], ["O", 0.3628, 0.4583, 0.8687], ["O", 0.925, 0.3798, 0.7038], ["Hf", 0.9433, 0.029, 0.8786], ["O", 0.8864, 0.0312, 0.7632], ["O", 0.3427, 0.5168, 0.8077], ["Al", 0.8576, 0.2376, 0.8297], ["O", 0.7148, 0.582, 0.7022], ["O", 0.0935, 0.6391, 0.7669], ["O", 0.8998, 0.6928, 0.6614], ["Al", 0.2636, 0.7373, 0.7439], ["N", 0.2106, 0.8173, 0.9558], ["O", 0.3517, 0.2711, 0.9076], ["Hf", 0.6691, 0.1427, 0.93], ["O", 0.8166, 0.3642, 0.8405], ["Hf", 0.0934, 0.8029, 0.788], ["Al", 0.2064, 0.2081, 0.934], ["Al", 0.7139, 0.8903, 0.7548], ["O", 0.3088, 0.646, 0.6623], ["O", 0.7004, 0.7277, 0.7452], ["Al", 0.3279, 0.0323, 0.6804], ["O", 0.5579, 0.5303, 0.9602], ["O", 0.019, 0.2737, 0.8123], ["O", 0.279, 0.1158, 0.9569], ["Al", 0.4877, 0.3473, 0.6802], ["Hf", 0.7911, 0.7009, 0.8354], ["O", 0.6173, 0.5331, 0.8277], ["Hf", 0.3363, 0.4456, 0.744], ["Hf", 0.5375, 0.341, 0.8129], ["O", 0.9455, 0.9483, 0.9567], ["O", 0.6588, 0.3681, 0.6646], ["O", 0.637, 0.4794, 0.9074], ["O", 0.1846, 0.8413, 0.662], ["O", 0.1466, 0.473, 0.8581], ["Al", 0.3135, 0.4967, 0.6806], ["Al", 0.0186, 0.8646, 0.6769], ["O", 0.0187, 0.8989, 0.8965], ["O", 0.2015, 0.7434, 0.8842], ["Hf", 0.842, 0.5032, 0.6859], ["Al", 0.8541, 0.9942, 0.683], ["Al", 0.8425, 0.7045, 0.7335], ["O", 0.0523, 0.1831, 0.9127], ["O", 0.8576, 0.1507, 0.6651], ["Al", 0.9793, 0.212, 0.775], ["O", 0.468, 0.1438, 0.7054], ["O", 0.5387, 0.0067, 0.8387], ["Al", 0.6864, 0.4881, 0.9451], ["O", 0.3126, 0.8835, 0.769], ["N", 0.8331, 0.1513, 0.9572], ["Hf", 0.6262, 0.6948, 0.6971], ["O", 0.8793, 0.6291, 0.8642], ["O", 0.897, 0.7171, 0.8006], ["N", 0.4764, 0.5, 0.6646], ["O", 0.1913, 0.3979, 0.713], ["Al", 0.3973, 0.6826, 0.7934], ["O", 0.3224, 0.6195, 0.7584], ["O", 0.4253, 0.3531, 0.7744], ["O", 0.5673, 0.8394, 0.7809], ["Hf", 0.9931, 0.3273, 0.9313], ["Al", 0.7885, 0.9603, 0.9416], ["Hf", 0.6501, 0.9387, 0.8653], ["Al", 0.1805, 0.6806, 0.6767], ["Al", 0.4654, 0.4533, 0.8977], ["O", 0.4439, 0.7841, 0.8721], ["Al", 0.2625, 0.1843, 0.7843], ["O", 0.8936, 0.8553, 0.7053], ["O", 0.2699, 0.1108, 0.7489], ["O", 0.1002, 0.1232, 0.8525], ["Hf", 0.3329, 0.8708, 0.852], ["Hf", 0.4802, 0.2237, 0.7466], ["O", 0.9295, 0.3365, 0.7601], ["Al", 0.0187, 0.2892, 0.6907], ["O", 0.1739, 0.3165, 0.9583], ["O", 0.983, 0.9821, 0.6576], ["N", 0.601, 0.1099, 0.7492], ["O", 0.3856, 0.8505, 0.7157], ["Al", 0.5951, 0.6854, 0.9385], ["O", 0.7596, 0.7854, 0.9216], ["O", 0.4457, 0.3582, 0.7183], ["O", 0.0057, 0.4898, 0.9611], ["Al", 0.1002, 0.6455, 0.9371], ["O", 0.1545, 0.3583, 0.6612], ["O", 0.5048, 0.0307, 0.9624], ["Hf", 0.216, 0.3699, 0.8345]]}, "definitions": "The barrier for holes is the channel's valence edge less the insulator's, and that for electrons is the insulator's conduction edge less the channel's. By our own rule, the glass's valence edge passes over one filled level for every 20 anions, which in oxides usually puts it 0.2 to 0.7 eV under the highest, and with nitrogen can put it further. Its conduction edge passes over up to as many empty levels that are spread over fewer than ten atoms.", "run_times": ["r²SCAN and HSE06 on the channel's crystal (4 atoms): 11 s on 16 vCPUs (Intel Xeon).", "melt, quench and vibrations of the glass with PET-MAD, 6 runs (118 atoms): 2,426 to 2,753 s each on 4 vCPUs (AMD EPYC).", "r²SCAN relaxation of the glass in the DFT code, 6 runs (118 atoms): 127 to 663 s each on 16 vCPUs (AMD EPYC, Intel Xeon).", "levels of the glass in the DFT code, once with HSE06 and twice with dielectric-dependent PBE0, 6 runs (118 atoms): 351 to 636 s each on 16 vCPUs (AMD EPYC, Intel Xeon).", "melt and quench of the insulator on the channel with PET-MAD, 10 runs (295 atoms): 734 to 1,758 s each on 16 vCPUs (AMD EPYC, Intel Xeon).", "r²SCAN relaxation of the stack in the DFT code, 10 runs (385 atoms): 354 to 720 s each on 16 vCPUs (AMD EPYC, Intel Xeon)."]}